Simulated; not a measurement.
{"formula": "SiO2", "space_group": "C222_1", "property": "point defect", "of": {"defect": "Al on Si's site"}, "method": {"name": "r²SCAN supercell at one k-point, searched from several starting structures in PBEsol, relaxed in VASP, given its energies by single points in our DFT code, corrected for its size, and set against HSE06's band edges", "program": "VASP 6.6.1 for the supercells' structures, with our DFT code for their energies, our DFT code for the band edges and the permittivity, and pydefect 0.10.1 for the correction", "known_error": "Twenty-four acceptors' levels were 0.26 eV from measured ones on average, and mostly too deep, and localised holes were up to 0.8 eV too deep; formation energies were 0.5 eV off for Schottky and Frenkel pairs, nearly all in halides, and a like calculation of neutral oxygen vacancies was 0.8 eV off. All those tests but the oxygen vacancies' had VASP's energies for the supercells, and not our DFT code's. The cells weren't relaxed again in our DFT code, which would usually change the energies only slightly. A capture's relaxation and emission peak are more sensitive to that."}, "notes": ["The remaining notes are on the crystal's structure and ground state.", "The gap in r²SCAN is typically 20 to 30% too narrow, by our tests."], "caution": "Some of these results are doubtful; see the notes after them.", "structure": {"cell": {"a": 4.933, "b": 8.82, "c": 8.209}, "sites": [["Si", "8c", 0.0906, 0.1639, 0.4372], ["O", "4a", 0.809, 0, 0], ["O", "4b", 0, 0.1542, 0.25], ["O", "8c", 0.161, 0.2181, 0.9515]], "relaxed_in": "r²SCAN", "starting_structure": "a calculated one from the Materials Project"}, "values": {"host_band_gap_eV": 7.49, "stable_charges": [0, -1], "further_charges_may_be_stable": true, "transition_levels": [{"charges": "0/-1", "above_valence_band_eV": 2.73, "below_conduction_band_eV": 4.75, "kind": "hole localised at the defect"}], "formation_energy_with_fermi_level_at_valence_band_top_eV": {"0": 1.64, "-1": 4.37}, "formation_energy_with_fermi_level_in_mid_gap_eV": 0.63, "growth_for_these_energies": {"favours_the_defect": "most", "chemical_potentials_from_elements_at_0_K_eV": {"Al": -6.66, "Si": -6.84}, "in_equilibrium_with": ["O₂ gas at 1000 K and 1 bar", "solid Al₂SiO₅ from the Materials Project"]}, "unpaired_electrons": {"0": 1, "-1": 0}, "capture_of_a_carrier": {"charge_before": 0, "captures": "electron", "zero_phonon_line_eV": 4.76, "relaxation_energy_eV": 1.45, "mean_phonon_energy_meV": 88, "huang_rhys_factor": 16.5, "classical_barrier_to_nonradiative_capture_eV": 1.88, "emission_peak_if_radiative_eV": 3.3, "emission_width_at_300_K_eV": 0.87}}, "ground_state": {"method": "r²SCAN", "program": "our DFT code", "energy_above_hull_meV_per_atom": 9, "magnetic_order": "none"}, "notes_on_the_results": {"notes": ["Charges from +1 to −1 were calculated, in a supercell of 48 atoms whose images lie 9.6 Å apart. There, at one mean-value k-point, away from Γ, VASP relaxed ten defect structures with PBEsol, and then, with r²SCAN, the best at each charge that the defect held. A relaxation stops, often at its first step in the second functional, once it is predicted to gain under 4 meV more in the first or 8 meV in the second, and that gain is counted. One that runs out of steps may have up to 50 meV left. The size correction (after Kumagai and Oba) uses a static permittivity of 3.8 to 3.9 by axis. Of two sites it is on the one that is lowest at a charge of −1, by 0.05 eV in PBEsol. Its other charges were started only there, and on another site its levels may differ.", "Aligned by the mean electrostatic potential, HSE06's valence-band top lies 0.88 eV below r²SCAN's, and its conduction-band bottom 0.27 eV above r²SCAN's, whose gap is 6.34 eV with the supercell's settings. Unless it is said below, a deep level stays put while those edges move, so its depth changes by that edge's shift.", "The formation energies and levels are from single points in our DFT code with r²SCAN, at the same k-point, on the structures that VASP relaxed: the perfect cell's and the defect's at charges of +1, 0 and −1, and also as the trapped hole distorts it. The elements' energies are our DFT code's too, as the chemical potentials are. The structures, the spins, the orbitals that decide which states count and the relaxation that follows a capture are VASP's. So are r²SCAN's own gap and band edges above, and the energy by which the perfect crystal traps a carrier, which therefore compares only roughly with the energies here.", "At the level (0/−1) the hole is localised on a single O (one with 1 Al and 1 Si neighbours). Its energy is taken from the orbital that it empties, in the distorted cell with that orbital filled, since r²SCAN would spread it out, and moves with the valence-band top from r²SCAN to HSE06. It isn't known whether the defect can turn positive, since no starting structure put a second hole into the first one's distortion.", "At a charge of −1, it has 4 O at 1.73 Å, where Si had 4 O at 1.61 Å. At a charge of 0 the defect has the localised hole. 81% of its orbital is on one O. The O's bond to Si, of 1.58 Å, lengthens by 0.10 Å, and its bond to Al, of 1.73 Å, lengthens by 0.12 Å. The O moves 0.19 Å relative to those neighbours.", "At a charge of 0 the defect can capture an electron from the conduction-band bottom, which frees 4.76 eV. The atoms then move, by 1.9 amu^½ Å in mass-weighted distance, and give 1.45 eV to phonons, so the emission peaks at 3.30 eV. Of that relaxation, 0.46 eV is the correction for the cell's size, mostly for the ions' polarisation beyond it. The motion and its forces are only those within the cell. By the forces that set off that motion, the phonons' mean energy is 88 meV, and so the Huang–Rhys factor is 16. That makes the band 0.84 eV wide at half its height in the cold, and 0.87 eV at 300 K. The two states' parabolas cross 1.9 eV up, which is the classical barrier to capture without light. Any error in HSE06's gap passes into these energies. Stiff modes rule the phonons' mean energy, so the Huang–Rhys factor is a lower bound. In our tests in GaN, this method's emission peaks were 0.15 to 0.9 eV too low.", "At a charge of +1 at least one starting structure didn't settle, or rearranged the whole cell, and is left out.", "By this method a hole also traps itself in the perfect crystal, by 0.66 eV, so no more than the rest of its depth binds it to the defect.", "O₂ is taken as no richer than at 1000 K and 1 bar, and all else is at 0 K. With the Fermi level less than 3.12 eV below the conduction-band bottom its energy is below zero, so it would form until it had pushed the Fermi level back.", "Only the nearest neighbours are listed, so longer bonds may be left out. HSE06 often makes so wide a gap too narrow, by a few tenths of an eV or, in the widest, by over 2 eV, so levels may lie further from one edge or both than is given, and one just inside the true gap may be missed. The edges' error also passes into the formation energies of charged states, and of those with a shallow or localised carrier.", "The remaining notes are on the crystal's structure and ground state.", "The crystal's relaxation began in space group P2_1 with 12 atoms in the primitive cell, and ended within 0.03 Å of the higher symmetry of space group C222_1.", "The crystal lies 9 meV per atom above another structure of this formula, a measured one (COD 9005017) in space group P3_221."]}, "run_times": {"this_property": ["Our DFT code, r²SCAN single point, 2 runs (12 atoms): 14 s (48 k-points) and 34 s (256 k-points) on 4 vCPUs (AMD EPYC).", "Our DFT code, HSE06 single point with band energies (12 atoms, 32 k-points, bands at 1 k-point): 30 s on 16 vCPUs (AMD EPYC).", "Our DFT code, r²SCAN single point with band energies (12 atoms, 108 k-points, bands at 4 k-points): 21 s on 4 vCPUs (AMD EPYC).", "Our DFT code, r²SCAN DFPT Γ-point phonons, permittivity and Born charges with their ground state (12 atoms, 48 k-points, further k-points of its own for the field's response): 19 s on 16 vCPUs (AMD EPYC).", "pydefect, finite-size charge corrections, 20 runs: 2 to 5 s each on 4 vCPUs (AMD EPYC), summing to 47 s.", "Our DFT code, r²SCAN single point, 5 runs (48 atoms, 1 k-point): from 11 s to 30 s (spin-polarised) on 4 vCPUs (Intel Xeon), summing to 1.7 min.", "Our DFT code, r²SCAN single point with band energies (12 atoms, 108 k-points, bands at 14 k-points): 18 s on 4 vCPUs (Intel Xeon).", "Its runs, timed or not, include those on the perfect crystal, and any on an element, but not those behind its hull of competing phases."]}}